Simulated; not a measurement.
{"formula": "Ca3Cu2Ge4", "space_group": "C2/m", "property": "optical response and colour of a metal", "method": {"name": "r²SCAN", "program": "dft", "known_error": "In our tests on 21 metals, its reflectance near 633 nm missed the measured one by 4 percentage points in the median, but by 19 to 28 in copper, TiN and AuAl₂, and in an earlier test by 38 in VN."}, "notes": ["The spectrum is that of independent particles, without local fields or spin–orbit coupling. The free electrons' damping isn't calculated, but taken as 0.1 eV. The transitions between bands are smeared by 0.1 eV, and their lifetimes, which would smooth peaks and dips, are left out.", "A reflectance is a flat surface's at normal incidence, and the colour is that of its mirror reflection in daylight. They and ε are means over polarisations. The film is free-standing and has that mean ε, and the sunlight is AM1.5G. The sphere is far smaller than the wavelength, and a value for a range is a mean over photon energy.", "r²SCAN puts the filled d bands of Cu too high, so any transitions from them begin too low, in a true metal by some tenths of an eV.", "The lowest plasmon is taken as the first energy at which ε₁ rises through zero with an ε₂ under 2, or under 5 if that zero is sharp. The strongest peak of energy loss can lie far higher. Over 8 eV ε₁ often grazes zero, so the plasmon can be many eV wide, and another zero could have counted. Its energy hasn't been tested against measurement."], "values": {"unscreened_plasma_energy_of_free_electrons_eV": 3.64, "least_unscreened_plasma_energy_over_polarisations_eV": 2.25, "polarisation_of_plasmon_and_onset": "in the direction in which the crystal conducts best", "lowest_plasmon_eV": 13.74, "interband_onset_eV": null, "reflectance_percent": {"450 nm": 45, "550 nm": 42, "633 nm": 38, "650 nm": 38}, "permittivity_at_633_nm": {"ε1": 6.2, "ε2": 11}, "interband_ε2": {"0.5 eV": 13, "0.75 eV": 21, "1 eV": 14, "1.25 eV": 11, "1.5 eV": 10, "2 eV": 11, "3 eV": 12, "5 eV": 6.5}, "colour_CIELAB": {"L*": 71, "a*": -3, "b*": -4, "C*": 5}, "sunlight_absorbed_by_an_opaque_piece_percent": 55, "daylight_through_a_10_nm_film_percent": 32, "width_of_hyperbolic_range_eV": 0.0, "absorption_of_a_small_sphere_in_water_um2_per_um3": {"400 to 700 nm": 14, "700 to 1350 nm": 8.0}, "mean_interband_ε2_from_800_to_2500_nm": 15}, "structure": {"cell": {"a": 11.271, "b": 4.088, "c": 8.405, "beta": 98.8}, "sites": [["Ca", "2a", 0, 0, 0], ["Ca", "4i", 0.3364, 0, 0.3373], ["Cu", "4i", 0.3915, 0, 0.7187], ["Ge", "4i", 0.0566, 0, 0.3861], ["Ge", "4i", 0.2822, 0, 0.933]], "relaxed_in": "r²SCAN", "starting_structure": "a calculated one from the Alexandria database"}, "ground_state": {"method": "r²SCAN", "program": "dft", "energy_above_hull_meV_per_atom": 3, "magnetic_order": "none"}, "notes_on_the_results": {"notes": ["The free electrons' plasma energy is 3.64 eV (4.3 along b, 4.1 at 40° from c and 2.3 at 49° from a). The plasmon is given for light polarised in the direction in which the crystal conducts best. That polarisation's ε₁ first rises through zero at 1.52 eV, but with an ε₂ of 13 that is too damped to count as a plasmon. The lowest zero that is sharp, or has little loss, is the plasmon at 13.74 eV.", "Up to 8 eV, the mean ε₂ of the transitions between bands has local peaks of 22 at 0.7 eV and 14 at 2.3 eV. For light polarised in the direction in which the crystal conducts best, the ε₂ of the transitions between bands is already over 1 at 0.3 eV, the lowest energy that is looked at, so no onset is given. A clear window, in which it stays under 1 just above the plasmon, is looked for only where the plasmon lies under 5 eV.", "At 633 nm, by axis, ε is 4.2 + 14i along b, 5.7 + 6.7i at 43° from c and 8.6 + 14i at 34° from a. Depending on the polarisation, the reflectance runs from 24 to 45%, a contrast of 21 points.", "The absorption of a small sphere of it in water has no strong, clear peak between 0.5 and 5 eV, but rises to 71 μm² per μm³ by 5 eV. The sphere's plasmon needs ε₁ near −3.5 and a small ε₂.", "From 3.16 eV to 6.92 eV, ε₁ is negative for one polarisation and positive for another, and that is the widest of several such stretches. But to count as hyperbolic it has to be larger in size than ε₂ in both, and no such range is 0.05 eV wide. Within that stretch it comes nearest at 4.32 eV, where ε is −3.6 + 8.9i at 30° from c and 2.8 + 7.6i at 39° from a."]}, "run_times": {"this_property": ["r²SCAN single point with independent-particle optics (9 atoms, 384 k-points, 133 bands, k·p interpolation between the k-points): 49 s on 16 vCPUs (AMD EPYC)."]}}